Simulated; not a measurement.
{"formula": "Li8Sm7Ge10", "space_group": "Cmmm", "property": "orbital make-up of the electronic states", "method": {"name": "r²SCAN, with Löwdin's projections of the states", "program": "our DFT code", "known_error": "In our tests on 61 crystals, our DFT code and VASP agreed within 0.05 eV on a centre and 1 point on a share nine times in ten, but another choice of orbitals often changes a share by 10 to 60% of itself, and typically moves a centre by 0.1 eV, or by 0.3 for an early metal's d and 0.7 for a metal's p."}, "notes": ["Our DFT code projects the states on free atoms' orbitals, made orthogonal by Löwdin's method, and our own script averages over energy, so counts and shares are approximate.", "A shell's centre is the mean energy of the middle 80% of its filled states, over all its element's atoms, and its marks are the means around their 10% and 90% points. Its count includes its share of the bonds, so a formally empty shell has one too.", "Energies are from the Fermi level, and states are counted down to −17 eV. A shell may have gaps between its marks, so its centre is a mean and needn't be a level. Weight in a distant band can pull a mark far out, and the centre too.", "Densities of states are of both spins, and are converged to about 5%, except beside narrow peaks and in dips. Those at the Fermi level are averaged over about 0.1 eV, so beside a steep edge they take in its tail.", "The rest of the states lies in shells that aren't named, such as most elements' outer s, or in no orbital, as between the atoms. Most metals' empty p shells aren't projected on, so their neighbours' counts and shares take in part of that weight.", "The d shell of Sm is wide enough to take in part of the neighbours' states, so its weight in the filled states and at the Fermi level can be too high.", "The remaining notes are on the crystal's structure and ground state.", "Sm is calculated as trivalent, with its 4f electrons held in the core, so their moment and levels are left out. Its PAW file is pslibrary's, regenerated with an added f projector that was set by agreement with VASP."], "structure": {"cell": {"a": 6.828, "b": 33.09, "c": 4.373}, "sites": [["Li", "8p", 0.1884, 0.3572, 0], ["Li", "8q", 0.1908, 0.0754, 0.5], ["Sm", "2a", 0, 0, 0], ["Sm", "4i", 0, 0.4428, 0], ["Sm", "4j", 0, 0.161, 0.5], ["Sm", "4j", 0, 0.2796, 0.5], ["Ge", "4h", 0.3146, 0, 0.5], ["Ge", "4i", 0, 0.0938, 0], ["Ge", "4j", 0, 0.3735, 0.5], ["Ge", "8p", 0.1832, 0.2152, 0]], "relaxed_in": "r²SCAN", "starting_structure": "a measured one from the Crystallography Open Database"}, "values": {"filled_shells": {"Sm 5d": {"electrons_per_atom": 2.2, "centre_eV": -2.06, "lower_mark_eV": -6.9, "upper_mark_eV": -0.6}, "Ge 4s": {"electrons_per_atom": 1.4, "centre_eV": -8.21, "lower_mark_eV": -10.5, "upper_mark_eV": -5.6}, "Ge 4p": {"electrons_per_atom": 3.2, "centre_eV": -2.06, "lower_mark_eV": -4.6, "upper_mark_eV": -0.8}}, "states_at_the_fermi_level_per_eV_per_atom": 0.15, "mean_states_per_eV_per_atom_in_ranges_from_the_fermi_level": {"−1.5 to 0 eV": 0.54, "−0.3 to 0 eV": 0.19, "0 to 0.3 eV": 0.15, "0 to 1.5 eV": 0.27}, "shares_at_the_fermi_level_percent": {"Ge 4p": 47, "Sm 5d": 45, "Ge 4s": 2, "the rest": 6}, "states_at_the_fermi_level_per_eV_per_atom_of_its_element": {"Sm 5d": 0.24, "Ge 4s": 0.007, "Ge 4p": 0.18}}, "ground_state": {"method": "r²SCAN", "program": "our DFT code", "energy_above_hull_meV_per_atom": 0, "magnetic_order_without_4f_moments": "none"}, "notes_on_the_results": {"notes": ["Within 1.5 eV of the Fermi level the density of states, per eV and atom and averaged over about 0.1 eV, is highest (0.95) at −1.20 eV. It stays above half of that from −2.12 to −0.78 eV, which reaches beyond those 1.5 eV. Within 1.5 eV of the Fermi level it is lowest (0.14) at +0.05 eV."]}, "run_times": {"this_property": ["Our DFT code, r²SCAN single point with density of states (25 atoms, 288 k-points, 1,500-point k-mesh for the density of states): 2.6 min on 16 vCPUs (AMD EPYC)."]}}